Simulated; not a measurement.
{"formula": "Ca2Pt4Ge3Si", "space_group": "P-4m2", "property": "electric field gradients and quadrupole couplings", "method": {"name": "r²SCAN", "program": "dft", "known_error": "These runs use's own PAW data, which differ from the ground state's."}, "notes": ["The gradients are for atoms at rest. Vzz is the tensor's principal value of largest size. A coupling is the size of eQVzz/h, for the isotope's tabulated quadrupole moment Q (Stone, IAEA, INDC(NDS)-0833, 2021). A site's number counts its element's sites in the structure's order.", "Spin–orbit coupling is left out, which can move the gradients at and beside Pt. In our tests it moved some heavy elements' by next to nothing, and Bi's in Bi₂Se₃ by over half."], "caution": "Some of these results are doubtful; see the notes after them.", "structure": {"cell": {"a": 4.262, "c": 10.146}, "sites": [["Ca", "2g", 0, 0.5, 0.2542], ["Pt", "1a", 0, 0, 0], ["Pt", "1b", 0.5, 0.5, 0], ["Pt", "2g", 0, 0.5, 0.6224], ["Ge", "1c", 0.5, 0.5, 0.5], ["Ge", "2g", 0, 0.5, 0.8666], ["Si", "1d", 0, 0, 0.5]], "relaxed_in": "r²SCAN", "starting_structure": "a calculated one from the Alexandria database"}, "values": {"sites": {"Ca": {"Vzz_1e21_V_per_m2": 0.72, "asymmetry": 0.25, "isotope": "43Ca", "quadrupole_coupling_size_MHz": 0.706, "highest_NQR_line_MHz": 0.15}, "Pt1": {"Vzz_1e21_V_per_m2": 5.09, "asymmetry": 0.0, "Vzz_axis": "along c"}, "Pt2": {"Vzz_1e21_V_per_m2": 5.32, "asymmetry": 0.0, "Vzz_axis": "along c"}, "Pt3": {"Vzz_1e21_V_per_m2": 2.06, "asymmetry": 0.55, "Vzz_axis": "at right angles to c"}, "Ge1": {"Vzz_1e21_V_per_m2": -7.12, "asymmetry": 0.0, "isotope": "73Ge", "quadrupole_coupling_size_MHz": 33.7, "highest_NQR_line_MHz": 5.62}, "Ge2": {"Vzz_1e21_V_per_m2": -2.58, "asymmetry": 0.03, "isotope": "73Ge", "quadrupole_coupling_size_MHz": 12.2, "highest_NQR_line_MHz": 2.04}, "Si": {"Vzz_1e21_V_per_m2": -2.75, "asymmetry": 0.0}}}, "ground_state": {"method": "r²SCAN", "program": "dft", "energy_above_hull_meV_per_atom": 21, "magnetic_order": "none"}, "notes_on_the_results": {"notes": ["At Pt1, a coarser mesh of k-points changes the gradient by 6%.", "At Pt2, a coarser mesh of k-points changes the gradient by 6%.", "At Pt3, a coarser mesh of k-points changes the gradient by 18%.", "By Löwdin's projections in the DFT code, Pt1's d orbitals hold 9.02 electrons, and dxy + dx²−y² − (dxz + dyz)/2 − dz² is −0.06, with z along the axis of Vzz; Pt2's d orbitals hold 9.02 electrons, and dxy + dx²−y² − (dxz + dyz)/2 − dz² is −0.05, with z along the axis of Vzz; Pt3's d orbitals hold 8.97 electrons, and dxy + dx²−y² − (dxz + dyz)/2 − dz² is +0.03, with z along the axis of Vzz. These counts move charge from anions to cations, so they compare only between sites with like neighbours, and to about 0.03 electron. A positive imbalance makes Vzz more positive, but uneven p orbitals, which aren't counted, often outweigh it.", "The gradient at Pt1, Pt2 and Pt3 is what is left of large parts that cancel.", "At Ca, Ge1, Ge2 and Si, a coarser mesh of k-points may change the gradient by up to a quarter, or by 0.04 × 10²¹ V/m² where it is small.", "We haven't compared a gradient at Pt1, Pt2 and Pt3 with measurement, so the known error doesn't cover it."]}, "run_times": {"this_property": ["r²SCAN single point with electric field gradients (10 atoms, 2,250 k-points): 2.6 min on 4 vCPUs (Intel Xeon).", "r²SCAN single point with electric field gradients on a coarser k-mesh as a check (10 atoms, 968 k-points): 3.1 min on 4 vCPUs (Intel Xeon).", "r²SCAN single point (10 atoms, 486 k-points): 39 s on 4 vCPUs (AMD EPYC).", "Together these used 25 vCPU-minutes."]}}